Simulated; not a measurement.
{"formula": "MgScGaCl6", "space_group": "P-31c", "property": "band gap", "method": {"name": "HSE06, without phonons or spin–orbit coupling, but for the values that name the coupling", "program": "dft", "known_error": "In our tests on 31 oxides and halides of Zn, Cd, Ga, In, Ge, Sn or Sb, HSE06's gap was nearly always narrower than the measured one, by 0.55 eV on average."}, "structure": {"cell": {"a": 6.466, "c": 12.703}, "sites": [["Mg", "2c", "1/3", "2/3", 0.25], ["Sc", "2d", "2/3", "1/3", 0.25], ["Ga", "2b", 0, 0, 0], ["Cl", "12i", 0.0007, 0.3699, 0.6379]], "relaxed_in": "r²SCAN+rVV10", "starting_structure": "a calculated one from the Alexandria database"}, "values": {"band_gap_eV": 3.78, "gap_type": "indirect", "valence_top_at": "Γ", "conduction_bottom_at": "M", "least_direct_gap_eV": 3.94, "least_direct_gap_at": "Γ", "band_gap_with_spin_orbit_eV": 3.78}, "ground_state": {"method": "r²SCAN+rVV10", "program": "dft", "energy_above_hull_meV_per_atom": 49, "band_gap_eV": 2.89, "magnetic_order": "none"}, "notes_on_the_results": {"notes": ["Spin–orbit coupling doesn't change the gap in r²SCAN on this structure, and so is taken not to change HSE06's."]}, "run_times": {"this_property": ["HSE06 single point with band energies (18 atoms, 32 k-points, bands at 1 k-point): 39 s on 16 vCPUs (Intel Xeon).", "r²SCAN single point, 2 runs (18 atoms): 14 s (32 k-points) and 27 s (108 k-points) on 4 vCPUs (Intel Xeon).", "r²SCAN single point with band energies (18 atoms, 32 k-points, bands at 30 k-points): 33 s on 16 vCPUs (Intel Xeon).", "r²SCAN single point with band energies (18 atoms, 32 k-points, bands at 16 k-points): 24 s on 4 vCPUs (Intel Xeon).", "r²SCAN+SOC single point with band energies (18 atoms, 32 k-points, with a search for the band edges over many further k-points): 13 s on 16 vCPUs (Intel Xeon).", "Together these used 27 vCPU-minutes.", "Of these, the runs added for a study of the band edges with spin–orbit coupling (methods run: r²SCAN, r²SCAN+SOC) used 17 vCPU-minutes.", "A calculation may also rest on runs that weren't added for it."]}}